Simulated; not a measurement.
{"fragment": "CHNC", "formula": "C2HN", "face": "IrSi(011)", "about": "Part of a network of reactions for the thermal atomic layer deposition of IrSi on itself. The slab was cut from the crystal at rev-vdW-DF2's lattice (a = 5.556, b = 3.295, c = 6.265 Å), and is 7.4 Å thick, with its lowest 50% of atoms held and Si outermost. In rev-vdW-DF2 it had the lowest surface energy, by only 1 to 3%, of 38 endings of 9 low-index faces that aren't polar, each in its smallest cell, at chemical potentials midway between those of the film's equilibria with its two neighbouring solids. In rev-vdW-DF2's tests of this slab with Cl, CO and an adatom, a finer k-mesh than the energies' moved an energy of adsorption by up to 0.03 eV (1.6%), and more held layers by 0.07 eV (4.1%), where the percentages are of those energies' mean size.", "method": "Plane-wave PAW DFT. rev-vdW-DF2 made the structures and vibrations, from starts that learned potentials proposed, and r²SCAN+rVV10, optB88-vdW and RPBE are single points on those structures. optB88-vdW is close kin to rev-vdW-DF2, so their agreement shows little, and RPBE has no dispersion, so it binds large fragments too weakly. A star marks what is adsorbed. Each fragment is alone in its cell on a clean face, where a film that grows is crowded and rough. Energies are electronic, with no zero-point energy unless they say so. The slab is Ir48Si48, with its lowest 48 atoms held, in a cell of 1.57 nm² by 22.5 Å, with a dipole correction. Its k-mesh is 2×2 shifted for structures and 2×2 shifted for energies, which are extrapolated from a Gaussian smearing of 0.2 eV. Each energy had a search for lower electronic states. rev-vdW-DF2's also tested for a magnet, and the other methods have spin only where it found one. Free molecules and solids were relaxed in rev-vdW-DF2 too, in cells and meshes of their own, and each method has one cutoff for them and the slab. Atoms count as bonded within 1.22 times the sum of their covalent radii plus 0.1 Å, and hollows of different stacking aren't told apart. Wavenumbers are with the slab held still, so by the reduced mass the stretch of a bond to one of its atoms is too low, by up to about half where that atom is much the lighter.", "search": "The learned potential PET-MAD relaxed 112 starts, which were made by docking it at random sites. It then tried 64 changes to the lowest. Another learned potential relaxed 144 more starts. DFT relaxed 5 of the proposed structures.", "known_errors": ["Against 9 binding energies of H, O and small molecules on Ru, Rh and Ir, derived from measurements, the mean absolute error was 0.33 eV (29% of the mean size) in rev-vdW-DF2, 0.49 (43%) in r²SCAN+rVV10, 0.33 (29%) in optB88-vdW and 0.29 (25%) in RPBE. In rev-vdW-DF2, all of them were too strong. RPBE's error is mostly that of NH₃ and two alkanes, which it binds too weakly or not at all. In rev-vdW-DF2, 7 differences between them of over 0.2 eV (0.61 on average) were 25% off, and 100% had the right sign. So rev-vdW-DF2 missed our pass mark (0.2 eV and 25%, with differences under 50% off and 85% right in sign). Trends between faces are barely tested. No measured case had a halogen, a precursor or a large ligand, or was on Mo or a compound.", "A random 75 early fragments were searched again, about three times as hard and from another seed. In rev-vdW-DF2 that found a state over 0.1 eV lower (3% of a mean formation energy) in 6 of them, by at most 0.8 eV. The larger ones among them had had about 50 to 65 starts on PET-MAD, where later ones have 112."], "first_starts_that_became_something_else_on_PET-MAD": {"cyclo[CCHN]*": 3, "CNC* + H*": 1}, "formation_energy_eV": {"reaction": "2 CH4(g) + NH3(g) → CHNC* + 5 H2(g)", "rev-vdW-DF2": 3.77, "r²SCAN+rVV10": 4.22, "optB88-vdW": 3.73, "RPBE": 4.56, "range": "0.83 eV, 20% of their mean size (0.49 eV without RPBE)", "signs": "agree"}, "in_rev-vdW-DF2": {"bonded": "C to 2 Ir; C to 1 Si", "bonds_to_the_slab_Å": {"C1–Ir(s)": [1.97, 1.98], "C3–Si(s)": [1.89]}, "own_bonds_Å": {"C1–N2": 1.31, "N2–C3": 1.32, "C3–H4": 1.1}, "bader_charge_e": -0.86, "bader_charges_e": {"C1": 0.32, "N2": -1.19, "C3": -0.06, "H4": 0.07}, "work_function_eV": {"clean": 4.95, "with_it": 4.91}, "d_band_centre_of_the_bonded_atoms_when_clean_eV": -2.11, "largest_move_of_a_slab_atom_Å": 0.35, "poses_and_their_eV_above_it_on_the_structures_mesh": [["C to 2 Ir; C to 1 Si", 0.0], ["C to 2 Ir; C to 1 Si", 0.13], ["C to 2 Ir; C to 1 Ir and 1 Si", 0.15], ["C to 1 Ir; C to 1 Ir and 1 Si", 0.2], ["C to 2 Ir and 1 Si; C to 1 Ir and 1 Si", 0.51]], "structure_Å": "C1 0.00 0.00 0.87; N2 -0.01 -0.71 1.97; C3 0.43 -1.95 1.92; H4 0.36 -2.56 2.83; Ir(s) 1.20 -0.07 -0.70; Ir(s) -1.31 0.95 -0.25; Si(s) 1.03 -2.47 0.20"}, "run_times": ["a search for a fragment's poses with the learned potential PET-MAD (100 atoms): 427 s on 16 vCPUs (AMD EPYC).", "relaxations with a learned potential, and not DFT (100 atoms): 17 s on one shared H100.", "rev-vdW-DF2 relaxation of a slab, 6 runs (96 to 100 atoms): 55 to 210 s each on 16 vCPUs (AMD EPYC).", "rev-vdW-DF2 single point on a slab, with a search for lower electronic states, 3 runs (96 to 100 atoms): 24 to 900 s each on 16 vCPUs (AMD EPYC, Intel Xeon).", "r²SCAN+rVV10 single point on a slab, with a search for lower electronic states, 2 runs (96 to 100 atoms): 126 to 512 s each on 16 vCPUs (AMD EPYC, Intel Xeon).", "optB88-vdW single point on a slab, with a search for lower electronic states, 2 runs (96 to 100 atoms): 24 to 38 s each on 16 vCPUs (AMD EPYC).", "RPBE single point on a slab, with a search for lower electronic states, 2 runs (96 to 100 atoms): 22 to 40 s each on 16 vCPUs (AMD EPYC, Intel Xeon).", "rev-vdW-DF2 force constants of an adsorbate by finite differences in the DFT code (100 atoms): 424 s on 16 vCPUs (AMD EPYC)."]}